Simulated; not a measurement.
{"material": "amorphous Zr₅₇Si₂₆Hf₁₇ oxide", "nominal_atomic_percent": {"Hf": 5.67, "O": 66.67, "Si": 8.67, "Zr": 19.0}, "how_its_cells_were_made": "The learned potential PET-MAD-S 1.6 cooled 6 melts of about 100 atoms (starting temperature 3900 to 4500 K) at 87 to 98 K/ps, with its pressure corrected to DFT's, to 45% of their starting temperature, and then to 300 K in a few ps. VASP, in r²SCAN+rVV10 without spin, then relaxed each glass's atoms and volume at 0 K. Springs kept the hot anions from pairing. So fast a quench leaves more disorder than a real glass has, and the composition may really crystallise or unmix.", "cell": "Number 1 of 6. One cell's values scatter about the glass's.", "atoms_in_the_cell": {"Hf": 6, "O": 68, "Si": 9, "Zr": 19}, "structure": {"method": "A learned potential's quench, last relaxed in r²SCAN+rVV10 by our DFT code.", "cubic_cell_side_angstrom": 10.871, "positions_angstrom": {"Hf": [[7.36, 1.39, 4.3], [1.04, 8.62, 7.23], [2.78, 0.17, 5.54], [9.65, 4.09, 3.64], [10.55, 0.73, 3.42], [10.65, 4.13, 10.58]], "O": [[0.08, 9.54, 3.38], [8.82, 7.38, 1.44], [6.94, 3.04, 5.47], [2.89, 1.08, 9.49], [5.33, 9.56, 7.42], [6.38, 9.92, 1.06], [3.47, 5.37, 1.14], [6.93, 4.03, 0.7], [0.54, 8.3, 1.0], [0.32, 2.6, 3.99], [4.64, 7.71, 4.44], [5.51, 2.49, 3.36], [6.52, 5.54, 5.74], [6.92, 10.58, 3.37], [10.79, 0.24, 10.49], [5.97, 6.76, 0.34], [2.22, 8.69, 5.55], [3.66, 4.88, 3.8], [3.89, 6.69, 9.53], [4.46, 3.63, 9.7], [9.79, 7.15, 9.48], [1.24, 0.56, 2.15], [5.67, 1.08, 9.58], [4.9, 10.59, 5.04], [9.41, 4.94, 1.14], [5.03, 9.03, 9.93], [4.46, 0.53, 2.04], [8.12, 1.33, 10.51], [10.14, 4.61, 8.72], [2.03, 1.94, 6.98], [3.89, 8.53, 1.73], [8.35, 5.62, 3.56], [9.11, 0.42, 4.83], [2.5, 4.5, 8.06], [6.31, 7.3, 8.57], [7.7, 9.6, 8.3], [1.61, 3.26, 10.3], [9.62, 3.85, 5.66], [2.42, 10.26, 0.31], [10.4, 2.33, 0.74], [9.81, 1.4, 7.28], [2.99, 10.06, 3.69], [7.17, 8.27, 6.12], [0.53, 4.75, 2.7], [8.6, 8.49, 3.92], [6.42, 7.99, 2.72], [10.71, 7.0, 3.79], [9.26, 0.22, 1.85], [5.96, 5.54, 3.07], [10.28, 8.88, 5.85], [8.68, 2.44, 3.2], [0.81, 0.51, 5.24], [8.66, 9.58, 10.81], [0.94, 5.68, 0.09], [4.52, 1.16, 6.97], [3.01, 6.35, 6.04], [4.16, 3.92, 6.32], [0.53, 6.71, 7.46], [2.44, 7.21, 3.36], [7.09, 0.46, 6.31], [3.0, 2.67, 1.87], [1.62, 8.62, 9.24], [3.16, 1.9, 4.24], [8.8, 6.16, 7.16], [7.25, 3.65, 8.45], [1.61, 4.16, 5.54], [10.42, 9.68, 8.15], [2.54, 10.16, 7.43]], "Si": [[9.52, 0.97, 0.4], [4.08, 1.84, 2.84], [2.77, 4.82, 6.49], [5.29, 7.39, 9.87], [5.55, 0.02, 6.49], [10.05, 6.19, 8.19], [6.65, 8.55, 7.59], [3.05, 7.49, 4.86], [10.19, 8.43, 4.3]], "Zr": [[3.19, 9.9, 9.34], [9.09, 10.52, 6.8], [6.4, 2.93, 10.03], [7.04, 7.11, 4.47], [7.94, 4.4, 6.77], [2.08, 3.76, 3.47], [1.68, 1.36, 0.33], [5.05, 9.73, 3.02], [4.28, 6.62, 2.38], [2.88, 5.07, 10.18], [10.69, 6.56, 1.78], [1.98, 9.39, 2.13], [7.43, 5.75, 1.51], [0.3, 2.35, 6.14], [10.49, 8.93, 10.08], [5.4, 4.17, 4.67], [3.54, 2.49, 8.18], [8.04, 9.27, 1.97], [6.84, 10.44, 10.12]]}}, "density": {"method": "The volume that VASP's r²SCAN+rVV10 gave after the learned potential's quench.", "known_error": "It was 4% from the measured density (root mean square) in 45 oxide glasses and dense films.", "g_per_cm3": 5.36}, "thermal_conductivity": {"method": "Calculated by the harmonic theory of Allen and Feldman, in r²SCAN+rVV10 without spin, by our plane-wave PAW DFT code. That relaxed the cell's atoms again at its volume, to 0.003 eV/Å, and found its force constants by perturbation theory, at 500 eV and Γ. They were interpolated to 4×4×4 wavevectors, with the long-ranged forces of the Born charges. A mode's diffusivity sums its couplings to the others by the heat flux, and we gave that sum's delta function a Gaussian's standard deviation of 1.2 meV, which is four spacings of the lower half of the modes. The modes have Bose–Einstein statistics, and the structure is frozen at every temperature. Anharmonicity, the long free paths of sound waves, any electrons' heat and a film's interfaces are left out.", "known_error": "It usually reads low, and it failed its check on films. For about 55 bulk oxide glasses at room temperature, it gave a median 0.8 of the measured value, and 0.65 to 1.1 for eight in ten. About a quarter of those were measured as diffusivities, which we multiplied by our own heat capacities. For 19 oxide and nitride films the median was 0.8 too, but that range was 0.5 to 1.6, and it predicted the changes between one laboratory's films no better than assuming none. In–Zn and In–Ga–Zn oxides read 0.45 to 0.75, and no oxide of Hf or Zr could be checked. Other temperatures are nearly unchecked, and the cold values can be much lower still, as Si₃N₄'s was at 100 K.", "at_300_k_w_per_m_k": 0.844, "along_x_y_and_z_at_300_k_w_per_m_k": [0.834, 0.849, 0.85], "by_temperature_w_per_m_k": {"100 K": 0.408, "150 K": 0.574, "200 K": 0.695, "250 K": 0.781, "300 K": 0.844, "400 K": 0.924, "500 K": 0.97, "600 K": 0.998}}, "dielectric_response": {"method": "Perturbation theory in r²SCAN+rVV10 by our DFT code, on a shifted 2×2×2 mesh, with the ions' part from the harmonic modes at Γ. One soft mode can dominate that part in a cell.", "known_error": "These weren't themselves checked against measurements. In 356 oxide cells both constants were a median 2% above those of a method in VASP, whose static constant erred by about 25% against measured oxides. That one was 1.6 to 1.8 times too high for five of nine films with much La or Zr, and only 0.4 to 0.6 of the four highest measured constants, those of Nb₂O₅, SrTa₂O₆, LaLuO₃ and a bismuth borate.", "electronic_dielectric_constant": 3.96, "static_dielectric_constant": 16.9, "mean_born_charges_e": {"Hf": 4.86, "O": -2.32, "Si": 3.52, "Zr": 5.09}}, "run_times": ["r²SCAN+rVV10 relaxation, perturbation theory with a field and Allen–Feldman sums in our DFT code (102 atoms): 538 s on 16 vCPUs (AMD EPYC)."]}